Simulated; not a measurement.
{"formula": "TiV5Mn6", "space_group": "Cmmm", "property": "magnetic ground state among collinear orders", "method": {"name": "r²SCAN", "program": "dft", "known_error": "On metals of V to Ni other than oxides and halides in our tests, it told rightly whether a magnet has a net moment or is an antiferromagnet in 82 of 96, made strong magnets' net moments 14% too large on average, and gave moments to 13 of 22 that have no magnetic order. Its competing phases and elements may have used any of our builds. Put on one zero, their energies agreed within 0.13 meV per atom in nine of ten, but about one magnetic run in fifty ended in another state."}, "notes": ["The moments are spins alone, and a site's is that within a sphere whose radius is about 0.4 of its atom's shortest bond.", "A label such as V1 counts that element's sites, in the structure's order.", "Moments that are too large can reverse the polarisation's sign, as they do in iron.", "In our tests r²SCAN made most magnetic metals' net moments too large, a few by over half. A weak moment can be several times too large, and even a large one may not be real.", "r²SCAN's large moments on V made several metals' volumes over 5% too large in our tests."], "caution": "Some of these results are doubtful; see the notes after them.", "structure": {"cell": {"a": 4.205, "b": 12.626, "c": 5.969}, "sites": [["Ti", "2a", 0, 0, 0], ["V", "2d", 0, 0, 0.5], ["V", "4i", 0, 0.3343, 0], ["V", "4j", 0, 0.3333, 0.5], ["Mn", "4l", 0, 0.5, 0.2544], ["Mn", "8n", 0, 0.1687, 0.2533]], "relaxed_in": "r²SCAN", "starting_structure": "a calculated one from the Alexandria database"}, "values": {"magnetic_order": "ferrimagnetic", "kind_of_order_is_decided_in_this_method": true, "net_moment_μB_per_formula_unit": 2.06, "magnetisation_T": 0.15, "site_moments_μB": {"Ti": -0.93, "V1": -1.89, "V2": -1.91, "V3": -1.87, "Mn1": 2.41, "Mn2": 2.54}, "spin_polarisation_at_fermi_level_percent": -2, "list_of_orders": [{"order": "the ground state's order (spins opposed in all of the Mn2–V3 pairs at 2.55 Å and all of the Mn1–V1 pairs at 2.56 Å)", "energy_meV_per_magnetic_atom": 0}, {"order": "spins opposed in none of the Mn2–V3 pairs at 2.55 Å and all of the Mn1–V1 pairs at 2.56 Å (1.0 to 1.6 μB on V and 1.6 to 2.1 μB on Mn)", "energy_meV_per_magnetic_atom": 163}, {"order": "no moments", "energy_meV_per_magnetic_atom": 186}]}, "ground_state": {"method": "r²SCAN", "program": "dft", "energy_above_hull_meV_per_atom": 9}, "notes_on_the_results": {"notes": ["By their coarse meshes of k-points, the list's energies can be several meV off.", "The polarisation is averaged over about 0.1 eV, and is negative since it favours the minority spin.", "Spins are opposed in all of the Mn2–V3 pairs at 2.55 Å and in all of the Mn1–V1 pairs at 2.56 Å.", "This is the lowest state found from 89 collinear starts. The list's distances and energies, per V or Mn atom, are from rougher runs with fewer k-points, on the structure relaxed from parallel spins. Some spins of a parallel start turned over by themselves, so there is no relaxed parallel state to compare with."]}}